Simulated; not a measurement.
{"formula": "BaAg2SiTe2S2", "space_group": "C2", "property": "electric field gradients and quadrupole couplings", "method": {"name": "r²SCAN+rVV10", "program": "dft", "known_error": "In our tests on 74 crystals, 83 quadrupole couplings of various elements lay typically 10% from the measured ones, and within 25% four times in five, though small ones can be far off."}, "notes": ["The gradients are for atoms at rest. Vzz is the tensor's principal value of largest size. A coupling is the size of eQVzz/h, for the isotope's tabulated quadrupole moment Q (Stone, IAEA, INDC(NDS)-0833, 2021). A site's number counts its element's sites in the structure's order.", "Spin–orbit coupling is left out, which can move the gradients at and beside Te. In our tests it moved some heavy elements' by next to nothing, and Bi's in Bi₂Se₃ by over half.", "The remaining notes are on the crystal's structure and ground state.", "r²SCAN+rVV10 puts Cu's and Ag's filled d levels too high, so such a compound's gap is typically 0.6 to 1.1 eV too narrow, and can close."], "caution": "Some of these results are doubtful; see the notes after them.", "values": {"sites": {"Ag1": {"Vzz_1e21_V_per_m2": -6.35, "asymmetry": 0.07}, "Ag2": {"Vzz_1e21_V_per_m2": -13.2, "asymmetry": 0.49}, "Ba": {"Vzz_1e21_V_per_m2": -2.9, "asymmetry": 0.39, "isotope": "137Ba", "quadrupole_coupling_size_MHz": 16.5, "highest_NQR_line_MHz": 8.47}, "Si": {"Vzz_1e21_V_per_m2": -2.05, "asymmetry": 0.38}, "Te": {"Vzz_1e21_V_per_m2": 34.4, "asymmetry": 0.87}, "S": {"Vzz_1e21_V_per_m2": 9.57, "asymmetry": 0.65, "Vzz_axis": "towards a neighbouring Si", "isotope": "33S", "quadrupole_coupling_size_MHz": 16.1, "highest_NQR_line_MHz": 8.57}}}, "structure": {"cell": {"a": 9.589, "b": 8.264, "c": 7.206, "beta": 131.65}, "sites": [["Ag", "2a", 0, 0, 0], ["Ag", "2a", 0, 0.3542, 0], ["Ba", "2b", 0, 0.6373, 0.5], ["Si", "2b", 0, 0.1102, 0.5], ["Te", "4c", 0.2089, 0.2832, 0.887], ["S", "4c", 0.1774, 0.9712, 0.4855]], "relaxed_in": "r²SCAN+rVV10", "starting_structure": "a calculated one from the Open Quantum Materials Database"}, "ground_state": {"method": "r²SCAN+rVV10", "program": "dft", "energy_above_hull_meV_per_atom": 72, "magnetic_order": "none"}, "notes_on_the_results": {"notes": ["By Löwdin's projections, S's p orbital along the axis of Vzz holds 1.36 electrons, and the two across it 1.70 each on average. These counts move charge from anions to cations, so they compare only between sites with like neighbours, and to about 0.03 electron. In our tests such counts followed large changes of a gradient, but not always those of about 10%.", "Where the asymmetry is near 1, Vzz's sign and axis say little."]}, "run_times": {"this_property": ["r²SCAN+rVV10 single point with electric field gradients (8 atoms, 180 k-points): 36 s on 4 vCPUs (AMD EPYC).", "r²SCAN+rVV10 single point (8 atoms, 180 k-points): 49 s on 4 vCPUs (AMD EPYC).", "Together these used 5.7 vCPU-minutes."]}}